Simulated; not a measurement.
{"formula": "LaYO3", "space_group": "Ibca", "property": "surface energy and band edges", "of": {"face": "(1 0 1)", "terminations": ["YO2, with O at 0.10 Å beneath it as cut", "YO2, with La2O2 at 0.20 Å beneath it as cut"]}, "method": {"name": "r²SCAN on a slab, with HSE06 for the band edges that are marked so", "program": "dft", "known_error": "In our tests on ten faces, ionisation energies were on average 0.4 eV off in HSE06 and 0.8 in r²SCAN, and up to 1.1 and 1.7 too low (MgO), and seven faces' affinities 0.3 and 0.4 eV off on average, and up to 0.9 and 1.2; the surface energy is untested."}, "notes": ["The band edges are the crystal's own, and leave out the face's states in the gap, which either side may hold.", "The cut breaks 7.0 La–O (2.37 to 2.49 Å) and 7.0 Y–O (2.25 to 2.41 Å) bonds per nm², for the two new faces together.", "The slab's two sides differ, so its energy and stress are their means, and any pair of numbers is in the order of the terminations.", "The slab is bare and stoichiometric. A learned potential (PET-OMat) chose its cut and starting positions, from which r²SCAN relaxed it, with its middle held. A reconstruction may have been missed.", "The remaining notes are on the crystal's structure and ground state.", "The gap in r²SCAN is typically 20 to 30% too narrow, by our tests."], "caution": "Some of these results are doubtful; see the notes after them.", "values": {"mean_surface_energy_J_per_m2": 1.06, "ionisation_energy_eV": [4.71, 4.63], "electron_affinity_eV": [0.49, 0.41], "ionisation_energy_hse06_eV": [5.38, 5.3], "electron_affinity_hse06_eV": [0.15, 0.08], "filled_surface_states_above_valence_top_eV": 0.15, "empty_surface_states_below_conduction_bottom_eV": 0.62, "mean_tensile_surface_stress_averaged_over_directions_N_per_m": 0.4, "outer_atoms_move_out_from_slab_middle_A": [{"O": -0.09, "Y": -0.3}, {"O": {"least": -0.18, "greatest": -0.08}, "Y": -0.28}]}, "structure": {"cell": {"a": 10.971, "b": 10.992, "c": 11.023}, "sites": [["La", "8a", 0, 0, 0], ["La", "8d", 0.25, 0.2236, 0], ["Y", "8c", 0.2182, 0, 0.25], ["Y", "8e", 0, 0.25, 0.2779], ["O", "16f", 0.098, 0.142, 0.1342], ["O", "16f", 0.1308, 0.1037, 0.8497], ["O", "16f", 0.1404, 0.1262, 0.3907]], "relaxed_in": "r²SCAN", "starting_structure": "an ordered model of a disordered alloy, made by putting other elements into a structure from the Materials Project or the Crystallography Open Database and relaxing it with the learned potential PET-OMat", "slab": {"atoms": 120, "thickness_A": 23.3, "surface_cell": {"a": 9.52, "b": 9.52, "gamma": 70.5}}}, "ground_state": {"method": "r²SCAN", "program": "dft", "energy_above_hull_meV_per_atom": 32, "magnetic_order": "none"}, "notes_on_the_results": {"notes": ["The lowest of the face's empty states lies only 1.03 eV under the lower of the two vacuum levels. If it's on that side, it may reach well outside the face.", "The remaining notes are on the crystal's structure and ground state.", "Another structure of this formula, one from the Materials Project in space group Pnma, lies 16 meV per atom below the crystal."]}, "run_times": {"this_property": ["The learned potential PET-OMat, first guess at the structure, which DFT may not use (40 atoms): 9 s on 4 vCPUs (AMD EPYC).", "The learned potential PET-OMat, screening and relaxations of candidate slabs, 4 runs: from 74 s (at most 128 atoms, 1 face) to 9.6 min (at most 128 atoms, 12 faces) on 16 vCPUs, summing to 14 min.", "r²SCAN relaxation in a fixed cell, 6 runs (4 k-points, cell with vacuum): from 61 s (80 atoms, 5 steps) to 7.0 min (240 atoms, 6 steps) on 16 vCPUs (AMD EPYC), summing to 16 min.", "r²SCAN single point, 14 runs: from 15 s (40 atoms, 32 k-points) to 5.6 min (240 atoms, 4 k-points, cell with vacuum) on 16 vCPUs (AMD EPYC), summing to 23 min.", "r²SCAN single point with band energies, 3 runs (bands at 14 k-points, cell with vacuum): from 4.4 min (120 atoms, 9 k-points) to 11 min (240 atoms, 4 k-points) on 16 vCPUs (AMD EPYC), summing to 20 min.", "r²SCAN single point with band energies, 2 runs (40 atoms, bands at 1 k-point): 18 s (2×2×2 k-mesh) and 20 s (16 k-points) on 4 vCPUs (AMD EPYC).", "HSE06 single point (40 atoms, 2×2×2 k-mesh): 27 s on 16 vCPUs (AMD EPYC).", "HSE06 single point, 3 runs (cell with vacuum): from 22 min (160 atoms, 1 k-point) to 52 min (80 atoms, 4 k-points) on 32 vCPUs (AMD EPYC), summing to 2.0 h.", "Together these used 84 vCPU-hours.", "These runs were for 3 cuts of its faces together."]}}